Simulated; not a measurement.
{"formula": "Nb6Sn5", "space_group": "Immm", "property": "orbital make-up of the electronic states", "method": {"name": "r²SCAN, with Löwdin's projections of the states", "program": "our DFT code", "known_error": "In our tests on 61 crystals, our DFT code and VASP agreed within 0.05 eV on a centre and 1 point on a share nine times in ten, but another choice of orbitals often changes a share by 10 to 60% of itself, and typically moves a centre by 0.1 eV, or by 0.3 for an early metal's d and 0.7 for a metal's p."}, "notes": ["Our DFT code projects the states on free atoms' orbitals, made orthogonal by Löwdin's method, and our own script averages over energy, so counts and shares are approximate.", "A shell's centre is the mean energy of the middle 80% of its filled states, over all its element's atoms, and its marks are the means around their 10% and 90% points. Its count includes its share of the bonds, so a formally empty shell has one too.", "Energies are from the Fermi level, and states are counted down to −17 eV. A shell may have gaps between its marks, so its centre is a mean and needn't be a level. Weight in a distant band can pull a mark far out, and the centre too.", "Densities of states are of both spins, and are converged to about 5%, except beside narrow peaks and in dips. Those at the Fermi level are averaged over about 0.1 eV, so beside a steep edge they take in its tail.", "The rest of the states lies in shells that aren't named, such as most elements' outer s, or in no orbital, as between the atoms. Most metals' empty p shells aren't projected on, so their neighbours' counts and shares take in part of that weight.", "These states are calculated without spin–orbit coupling, which would split Sn 5p."], "values": {"filled_shells": {"Nb 4d": {"electrons_per_atom": 4.3, "centre_eV": -2.22, "lower_mark_eV": -5.3, "upper_mark_eV": -0.6}, "Sn 5s": {"electrons_per_atom": 1.3, "centre_eV": -8.09, "lower_mark_eV": -9.9, "upper_mark_eV": -4.5}, "Sn 5p": {"electrons_per_atom": 2.7, "centre_eV": -3.26, "lower_mark_eV": -6.3, "upper_mark_eV": -1.2}}, "states_at_the_fermi_level_per_eV_per_atom": 0.5, "mean_states_per_eV_per_atom_in_ranges_from_the_fermi_level": {"−1.5 to 0 eV": 0.66, "−0.3 to 0 eV": 0.49, "0 to 0.3 eV": 0.54, "0 to 1.5 eV": 0.77}, "shares_at_the_fermi_level_percent": {"Nb 4d": 83, "Sn 5p": 12, "Sn 5s": 2, "the rest": 3}, "states_at_the_fermi_level_per_eV_per_atom_of_its_element": {"Nb 4d": 0.76, "Sn 5s": 0.017, "Sn 5p": 0.13}}, "structure": {"cell": {"a": 5.66, "b": 9.265, "c": 16.882}, "sites": [["Nb", "4e", 0.2404, 0, 0], ["Nb", "4i", 0, 0, 0.3456], ["Nb", "8k", 0.25, 0.25, 0.25], ["Nb", "8l", 0, 0.2709, 0.0841], ["Sn", "4f", 0.2556, 0.5, 0], ["Sn", "4i", 0, 0, 0.1675], ["Sn", "4j", 0.5, 0, 0.2949], ["Sn", "8l", 0, 0.307, 0.396]], "relaxed_in": "r²SCAN", "starting_structure": "a calculated one from the Materials Project"}, "ground_state": {"method": "r²SCAN", "program": "our DFT code", "energy_above_hull_meV_per_atom": 0, "magnetic_order": "none"}, "notes_on_the_results": {"notes": ["Within 1.5 eV of the Fermi level the density of states, per eV and atom and averaged over about 0.1 eV, is highest (1.02) at −1.40 eV. Within 1.5 eV of the Fermi level it is lowest (0.33) at −0.45 eV."]}, "run_times": {"this_property": ["Our DFT code, r²SCAN single point with density of states (22 atoms, 7×7×7 k-mesh, 12×12×12 k-mesh for the density of states): 1.9 min on 16 vCPUs (AMD EPYC)."]}}